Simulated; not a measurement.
{"formula": "C10H10Cl2N2O", "space_group": "P-1", "property": "refractive index and optical absorption", "method": {"name": "r²SCAN+rVV10 by independent particles, moved to HSE06's gap, without excitons, local fields, phonons or spin–orbit coupling", "program": "dft", "known_error": "In our tests on three crystals of molecules or rare-gas atoms the refractive index was 6 to 9% too high, partly because their relaxed cells are denser than the measured ones."}, "notes": ["Local fields, which are strong in a molecule or a molecular ion, would lower the index most along its bonds, and can halve the birefringence, though they hardly changed a carbonate's.", "The onsets rest on HSE06's gap, which is too narrow in such crystals, and leave out excitons, which lower a real edge and so take back much of that error, or reverse it. In our two tests, that gap lay 0.3 and 0.4 eV above the measured edge of absorption.", "Coordinates of k are in the reciprocal axes of the conventional cell.", "The remaining notes are on the crystal's structure and ground state.", "In a crystal of molecules, the gap in r²SCAN+rVV10 was typically 35 to 45% narrower than by G₀W₀ in our tests."], "values": {"refractive_index_at_long_wavelengths": 1.75, "electronic_permittivity": 3.05, "refractive_index_at_589_nm": 1.79, "refractive_index_at_589_nm_by_polarisation": {"nearly perpendicular to the bc plane": 1.71, "nearly perpendicular to the ac plane": 1.81, "at 7° from c": 1.84}, "birefringence_at_long_wavelengths": 0.115, "birefringence_at_589_nm": 0.128, "abbe_number": 26, "onset_of_direct_absorption_at_1_per_μm_eV": 4.86, "onset_above_band_gap_eV": 0.1, "onset_of_direct_absorption_at_10_per_μm_eV": 5.07, "direct_absorption_at_589_nm_per_μm": 0, "efficiency_of_an_ideal_solar_cell_0.5_μm_thick_by_direct_absorption_percent": 0.0}, "structure": {"cell": {"a": 7.278, "b": 8.115, "c": 9.701, "alpha": 71.14, "beta": 79.95, "gamma": 87.8}, "sites": [["C", "2i", 0.0613, 0.2741, 0.4677], ["C", "2i", 0.1204, 0.8136, 0.5168], ["C", "2i", 0.1364, 0.4022, 0.3202], ["C", "2i", 0.1756, 0.0711, 0.0785], ["C", "2i", 0.2068, 0.8967, 0.0955], ["C", "2i", 0.2382, 0.1944, 0.9425], ["C", "2i", 0.2988, 0.8456, 0.9784], ["C", "2i", 0.3259, 0.1484, 0.8211], ["C", "2i", 0.3555, 0.9718, 0.8427], ["C", "2i", 0.4012, 0.2873, 0.6791], ["H", "2i", 0.0605, 0.3909, 0.2366], ["H", "2i", 0.1106, 0.8897, 0.5926], ["H", "2i", 0.1036, 0.1114, 0.1694], ["H", "2i", 0.1198, 0.535, 0.3246], ["H", "2i", 0.1674, 0.8989, 0.4046], ["H", "2i", 0.1595, 0.8001, 0.2016], ["H", "2i", 0.2272, 0.7162, 0.5476], ["H", "2i", 0.2849, 0.3861, 0.285], ["H", "2i", 0.3279, 0.7098, 0.9923], ["H", "2i", 0.3551, 0.426, 0.4739], ["O", "2i", 0.4532, 0.6331, 0.3317], ["N", "2i", 0.1397, 0.2364, 0.5828], ["N", "2i", 0.3047, 0.3232, 0.5668], ["Cl", "2i", 0.2055, 0.4134, 0.9226], ["Cl", "2i", 0.4711, 0.9094, 0.6957]], "relaxed_in": "r²SCAN+rVV10", "starting_structure": "a measured one from the Crystallography Open Database"}, "ground_state": {"method": "r²SCAN+rVV10", "program": "dft", "energy_above_hull_meV_per_atom": 336, "magnetic_order": "none"}, "notes_on_the_results": {"notes": ["Every transition is moved up by 0.91 eV, which makes the least direct gap 4.76 eV, as in HSE06. That is also its band gap.", "The transition across r²SCAN+rVV10's least direct gap, at the zone-boundary point k = (0.5, 0, 0.5), is forbidden or nearly so: its Kane energy 2|p|²/m is under 0.01 eV. The first transition at that point whose mean Kane energy is 1 eV or more lies 0.40 eV higher.", "Some polarisation reaches 1 per μm at 4.81 eV, and at 5.16 eV all of them do, a spread of 0.35 eV. The first polarisation lies at 40° from c and the last at 59° from a, 86° apart.", "Up to 12 eV, the mean ε₂, smoothed by 0.1 eV, has peaks of 6.6 at 5.6 eV, 0.83 at 7.4 eV, 1.6 at 9.7 eV and 3.5 at 11.4 eV."]}, "run_times": {"this_property": ["HSE06 single point with band energies (50 atoms, 12 k-points, bands at 7 k-points): 30 s on 16 vCPUs (Intel Xeon).", "r²SCAN+rVV10 single point with independent-particle optics (50 atoms, 36 k-points, 206 bands, k·p interpolation between the k-points): 25 s on 16 vCPUs (AMD EPYC).", "r²SCAN+rVV10 single point with independent-particle optics (50 atoms, 36 k-points, 1 k-point for the optics, 78 empty bands): 30 s on 16 vCPUs (Intel Xeon).", "Together these used 23 vCPU-minutes."]}}